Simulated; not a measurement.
{"formula": "Tl4Se2S", "space_group": "Cmcm", "property": "Bader charges", "method": {"name": "r²SCAN+rVV10, with Bader's analysis of the density", "program": "our DFT code", "known_error": "In our tests on over 100 crystals, our DFT code's and VASP's mean charges of an element differed by 0.01 e in the median, and by about 0.3 e at most, in perchlorates, where our DFT code's match a calculation with all the electrons."}, "notes": ["Sites are numbered by element in the order of the structure's list, and are given only where an element's atoms differ by 0.05 e or more.", "A Bader charge is not an oxidation state: in a salt it's usually smaller, and in an alloy it also counts how the atoms share the space.", "Our own script averages the atoms' charges, and gives any maximum of the density on a bond between two like atoms of a non-metal or metalloid to those atoms.", "Electrons between the atoms, as in an electride, count as an atom's unless the density has a maximum there.", "The values leave out spin–orbit coupling."], "caution": "The crystal's structure or ground state is in some doubt; see the notes after the results.", "values": {"mean_charges_e": {"Tl": 0.59, "Se": -0.78, "S": -0.81}, "charges_of_unlike_sites_e": {"Tl1": 0.56, "Tl2": 0.77, "Tl3": 0.52}, "mean_basin_volumes_Å3": {"Tl": 29.4, "Se": 32.2, "S": 29.2}}, "structure": {"cell": {"a": 4.262, "b": 14.711, "c": 13.461}, "sites": [["Tl", "4a", 0, 0, 0], ["Tl", "4c", 0, 0.4546, 0.25], ["Tl", "8f", 0, 0.291, 0.6281], ["Se", "8f", 0, 0.3518, 0.0858], ["S", "4c", 0, 0.0577, 0.25]], "relaxed_in": "r²SCAN+rVV10", "starting_structure": "a calculated one from the Alexandria database"}, "ground_state": {"method": "r²SCAN+rVV10", "program": "our DFT code", "energy_above_hull_meV_per_atom": 41, "magnetic_order": "none"}, "notes_on_the_results": {"notes": ["The remaining notes are on the crystal's structure and ground state.", "The ground state's bands, in r²SCAN+rVV10, touch or overlap only slightly, and that functional can close a real gap."]}, "run_times": {"this_property": ["Our DFT code, r²SCAN+rVV10 single point with Bader charges (14 atoms, 240 k-points): 17 s on 16 vCPUs (AMD EPYC)."]}}